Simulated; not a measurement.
{"step": "Al(CH3CH(CH2)CH3)2(Me-amd)* → Al(CH3CH(CH2)CH3)(Me-amd)* + CH3CH(CH2)CH3*", "abbreviations": {"CH3CH(CH2)CH3": "isobutyl, C4H9", "Me-amd": "N,N'-dimethylacetamidinate, C4H9N2"}, "face": "RuAl(100)", "about": "Part of a network of reactions for the thermal atomic layer deposition of RuAl on itself. The slab was cut from the crystal at rev-vdW-DF2's lattice (a = 2.993 Å), and is 8.8 Å thick, with its lowest 57% of atoms held and Al outermost. In rev-vdW-DF2 it had the lowest surface energy of 8 endings of 5 low-index faces that aren't polar, each in its smallest cell, at chemical potentials midway between those of the film's equilibria with its two neighbouring solids. In rev-vdW-DF2's tests of this slab with Cl, CO and an adatom, a finer k-mesh than the energies' moved an energy of adsorption by up to 0.02 eV (0.9%), a wider cell (where the site was the same) by 0.02 eV (0.9%), and more held layers by 0.02 eV (1.2%), where the percentages are of those energies' mean size.", "method": "Plane-wave PAW DFT in our DFT code. rev-vdW-DF2 made the structures and vibrations, from starts that learned potentials proposed, and r²SCAN+rVV10, optB88-vdW and RPBE are single points on those structures. optB88-vdW is close kin to rev-vdW-DF2, so their agreement shows little, and RPBE has no dispersion, so it binds large fragments too weakly. A star marks what is adsorbed. Each fragment is alone in its cell on a clean face, where a film that grows is crowded and rough. Energies are electronic, with no zero-point energy unless they say so. The slab is Al72Ru54, with its lowest 72 atoms held, in a cell of 1.61 nm² by 27.5 Å, with a dipole correction. Its k-mesh is 2×2 shifted for structures and 3×3 for energies, which are extrapolated from a Gaussian smearing of 0.2 eV. Each energy had a search for lower electronic states. rev-vdW-DF2's also tested for a magnet, and the other methods have spin only where it found one. Wavenumbers are with the slab held still, so by the reduced mass the stretch of a bond to one of its atoms is too low, by up to about half where that atom is much the lighter. Reactants and products are each at their lowest found, and apart, from runs that aren't among those timed here. Free molecules and solids were relaxed in rev-vdW-DF2 too, in cells and meshes of their own, and each method has one cutoff for them and the slab. Atoms count as bonded within 1.22 times the sum of their covalent radii plus 0.1 Å, and hollows of different stacking aren't told apart.", "search": "The learned potential PET-MAD began 18 scans and 40 guesses with the bonds half made, and refined the lowest, which it also tried at 24 other places. Another learned potential climbed from 32 copies of the lowest tops. DFT tried 4 of the lowest paths, and a lower one may exist. Moves between sites and conformers are taken to be faster than the step. One calculator jumped between all these structures, which is the likely cause of any warning on its trajectory's energy.", "known_errors": ["Against 15 barriers of small molecules on Ru, Rh, Ir and NiAl, derived from measurements (three are those of functionals that match molecular beams, one of them RPBE), the mean absolute error was 0.41 eV (46% of the mean size) in rev-vdW-DF2, 0.50 (55%) in r²SCAN+rVV10, 0.35 (39%) in optB88-vdW and 0.16 (18%) in RPBE. On average rev-vdW-DF2 put the 7 from the gas 0.56 eV (77%) too low, the 5 splittings on the surface 0.29 eV (31%) too low and the 3 recombinations 0.28 eV (22%) too high. In rev-vdW-DF2, 29 differences between them of over 0.2 eV (0.87 on average) were 58% off, and 86% had the right sign. So rev-vdW-DF2 missed our pass mark (0.2 eV and 25%, with differences under 50% off and 85% right in sign). RPBE met it. Trends between faces are barely tested. No measured case had a halogen, a precursor or a large ligand, or was on Mo or a silicide.", "In all 26 whole reactions that were checked against tabulated enthalpies (of metal halides, carbonyls and RuO₄), all four methods put the way from the gaseous precursor to the film too far uphill, by a mean 1.6 to 1.9 eV a molecule (47% to 57% of the mean size). Their spread doesn't show this error, and how it's shared among the steps is unknown.", "A random 162 steps were searched again on PET-MAD alone, about three times as hard and from another seed. In rev-vdW-DF2 its top was over 0.1 eV lower (about 14% of a typical barrier) in 24, and that much higher in 11. Only 10 of the lower ones were converged saddles that lead to the products, and those were at most 0.5 eV lower.", "As a test of the program alone, VASP made r²SCAN+rVV10 single points on the same structures for 1099 steps of smaller fragments without spin. Its barriers differed from our DFT code's by a mean 0.004 eV (0.6% of their mean size), and by at most 0.03."], "outcome": "The top is a saddle that was converged on DFT's forces, with a negative curvature along its mode. DFT relaxations from its two sides gave the structures before and after it. Those could stop at 0.05 eV/Å, so either may be a shelf and no true minimum.", "top_above_the_reactants_eV": {"rev-vdW-DF2": 0.61, "r²SCAN+rVV10": 0.68, "optB88-vdW": 0.61, "RPBE": 0.44, "range": "0.24 eV, 41% of their mean size (0.07 eV without RPBE)"}, "top_above_the_free_molecule_eV": {"rev-vdW-DF2": -1.26, "r²SCAN+rVV10": -1.26, "optB88-vdW": -1.37, "RPBE": 0.72, "range": "2.09 eV, 181% of their mean size (0.11 eV without RPBE)", "signs": "differ, but only by RPBE's"}, "reaction_energy_eV": {"rev-vdW-DF2": -0.27, "r²SCAN+rVV10": 0.12, "optB88-vdW": -0.37, "RPBE": -0.53, "range": "0.65 eV, 202% of their mean size (0.49 eV without RPBE)", "signs": "differ"}, "rates": {"about": "By transition-state theory, at kT/h over the highest in free energy of the top and the two sides, with no tunnelling, diffusion or count of equivalent paths. Where two fragments meet, a constant is per site, and is to be multiplied by both coverages. The adsorbate's atoms vibrate harmonically on a rigid slab, with imaginary modes and those under 50 cm⁻¹ raised to that, which understates the entropy of what is loosely bound.", "°C": [200, 300, 400], "forward": {"rev-vdW-DF2_zero_point_change_to_the_top_eV": -0.08, "rev-vdW-DF2_prefactor_over_the_top_at_300_°C_per_s": "2.7e+13", "log10_rate_constant_per_s": {"rev-vdW-DF2": [7.7, 8.8, 9.5], "r²SCAN+rVV10": [7.0, 8.2, 9.0], "optB88-vdW": [7.7, 8.7, 9.5], "RPBE": [9.5, 10.3, 10.8], "range": [2.5, 2.1, 1.8], "range_without_RPBE": [0.7, 0.6, 0.5]}}, "backward": {"rev-vdW-DF2_zero_point_change_to_the_top_eV": 0.0, "rev-vdW-DF2_prefactor_over_the_top_at_300_°C_per_s": "3.8e+13", "log10_rate_constant_per_s": {"rev-vdW-DF2": [4.1, 5.9, 7.1], "r²SCAN+rVV10": [7.5, 8.7, 9.5], "optB88-vdW": [3.1, 5.0, 6.3], "RPBE": [3.2, 5.1, 6.4], "range": [4.4, 3.7, 3.2], "range_without_RPBE": [4.4, 3.7, 3.2]}}, "from_the_gas": {"about": "Of an ideal gas that is trapped at every collision, and then either leaves or takes this step, on 15 sites a nm².", "collisions_per_site_and_s_at_10_Pa": [5400.0, 4900.0, 4500.0], "log10_chance_per_collision": {"rev-vdW-DF2": [0.0, 0.0, 0.0], "r²SCAN+rVV10": [0.0, 0.0, 0.0], "optB88-vdW": [0.0, 0.0, 0.0], "RPBE": [-15.0, -13.6, -12.6], "range": [15.0, 13.6, 12.6], "range_without_RPBE": [0.0, 0.0, 0.0]}}}, "in_rev-vdW-DF2": {"apart": {"Al(CH3CH(CH2)CH3)2(Me-amd)*": "Al to 3 Al and 1 Ru; C to 1 Al; N to 1 Al (×2)", "Al(CH3CH(CH2)CH3)(Me-amd)*": "Al to 1 Al; N to 1 Al (×2); C to 1 Al", "CH3CH(CH2)CH3*": "C to 1 Al"}, "along_the_path": {"before": {"eV_against_the_top_on_the_structures_mesh": -0.55, "parting_Al1–C15_Å": 2.26, "bonded": "Al to 4 Al and 1 Ru; C to 1 Al; N to 1 Al (×2)"}, "top": {"eV_against_the_top_on_the_structures_mesh": 0.0, "parting_Al1–C15_Å": 3.73, "bonded": "Al to 4 Al and 1 Ru; C to 2 Al; N to 1 Al"}, "after": {"eV_against_the_top_on_the_structures_mesh": -0.63, "parting_Al1–C15_Å": 4.83, "bonded": "Al to 4 Al and 1 Ru; C to 1 Al; N to 1 Al (×2)"}}, "at_the_top": {"bonds_to_the_slab_Å": {"Al1–Ru(s)": [2.49], "Al1–Al(s)": [2.73, 2.87, 2.91, 2.98], "C15–Al(s)": [2.36, 2.37], "N32–Al(s)": [2.13]}, "own_bonds_Å": {"Al1–C2": 2.01, "C2–C5": 1.54, "C5–C7": 1.53, "C5–C11": 1.53, "C15–C18": 1.53, "C18–C20": 1.53, "C18–C24": 1.53, "Al1–N32": 2.1, "C28–N32": 1.47, "Al1–C33": 2.48, "N32–C33": 1.37, "C33–C34": 1.5, "Al1–N38": 2.02, "C33–N38": 1.32, "N38–C39": 1.46}, "bader_charge_e": -0.52, "bader_charges_e": {"Al1": 2.09, "C2": -0.65, "C5": 0.09, "C7": 0.03, "C11": 0.03, "C15": -0.68, "C18": 0.07, "C20": 0.02, "C24": 0.02, "C28": 0.31, "N32": -1.43, "C33": 0.96, "C34": 0.01, "N38": -1.36, "C39": 0.33}, "work_function_eV": {"clean": 3.39, "with_it": 2.82}, "d_band_centre_of_the_bonded_atoms_when_clean_eV": -1.23, "largest_move_of_a_slab_atom_Å": 0.59, "wavenumbers_cm-1": "142i 39 55 55 62 71 75 86 90 99 107 120 124 139 152 155 180 186 197 206 216 225 240 244 252 254 269 289 307 316 330 354 366 375 399 400 425 492 523 550 586 591 629 785 795 808 878 893 927 929 935 937 939 953 994 1000 1005 1027 1048 1081 1096 1111 1112 1135 1141 1154 1156 1159 1165 1183 1254 1268 1295 1302 1328 1338 1343 1346 1353 1361 1366 1383 1390 1401 1410 1418 1425 1427 1432 1435 1437 1437 1439 1441 1445 1446 1450 1455 1517 2594 2831 2840 2874 2882 2891 2892 2894 2910 2921 2933 2933 2952 2954 2956 2966 2971 2982 2983 2983 2990 2992 2998 3001 3005 3010 3035", "structure_Å": "Al1 0.00 0.00 1.82; C2 1.25 -0.55 3.30; H3 1.49 -1.62 3.26; H4 2.20 -0.04 3.02; C5 0.88 -0.14 4.74; H6 0.36 0.84 4.72; C7 -0.08 -1.14 5.38; H8 -0.44 -0.78 6.36; H9 -0.95 -1.34 4.75; H10 0.44 -2.10 5.56; C11 2.13 0.04 5.61; H12 2.70 -0.90 5.66; H13 1.87 0.34 6.64; H14 2.80 0.81 5.19; C15 -1.11 -3.55 2.11; H16 -2.21 -3.54 2.29; H17 -0.80 -2.62 2.63; C18 -0.48 -4.76 2.79; H19 -0.31 -5.55 2.00; C20 0.90 -4.47 3.37; H21 1.56 -3.99 2.63; H22 0.83 -3.79 4.23; H23 1.40 -5.40 3.70; C24 -1.40 -5.41 3.83; H25 -0.94 -6.33 4.24; H26 -1.59 -4.72 4.66; H27 -2.37 -5.68 3.38; C28 0.68 3.05 2.94; H29 0.70 2.92 4.04; H30 0.37 4.08 2.70; H31 1.71 2.91 2.57; N32 -0.17 2.04 2.29; C33 -1.37 1.76 2.90; C34 -2.13 2.76 3.72; H35 -1.94 2.60 4.79; H36 -1.84 3.79 3.46; H37 -3.21 2.64 3.55; N38 -1.74 0.51 2.71; C39 -2.97 -0.01 3.28; H40 -3.87 0.48 2.87; H41 -2.98 0.10 4.38; H42 -3.05 -1.08 3.05; Ru(s) -0.03 -0.16 -0.66; Al(s) -0.07 2.17 0.17; Al(s) 2.26 -0.11 0.06; Al(s) -2.30 -0.10 0.04; Al(s) -0.15 -2.50 0.22; Al(s) -2.07 -4.26 0.06"}}, "notes": ["Whatever has over nine atoms other than H is in a wider cell than the rest. Each energy is taken against its own cell's clean slab.", "In RPBE the reactant lies above the free molecule at this structure, so that method's rates here mean little.", "No barrier was sought between the gas and its adsorbed state."], "run_times": ["a search for a fragment's poses with the learned potential PET-MAD (168 atoms): 2,331 s on 16 vCPUs (Intel Xeon).", "a search for a step's saddles with the learned potential PET-MAD (168 atoms): 3,041 s on 16 vCPUs (Intel Xeon).", "rev-vdW-DF2 search for a saddle and its ends in our DFT code, with the learned potential PET-MAD choosing the steps, 2 runs (168 atoms): 2,559 to 3,872 s each on 16 vCPUs (AMD EPYC, Intel Xeon).", "rev-vdW-DF2 relaxation of a slab in our DFT code (126 atoms): 84 s on 16 vCPUs (AMD EPYC).", "rev-vdW-DF2 single point on a slab in our DFT code, with a search for lower electronic states, 3 runs (126 to 168 atoms): 52 to 442 s each on 16 vCPUs (AMD EPYC).", "r²SCAN+rVV10 single point on a slab in our DFT code, with a search for lower electronic states, 2 runs (126 to 168 atoms): 323 to 325 s each on 16 vCPUs (AMD EPYC).", "optB88-vdW single point on a slab in our DFT code, with a search for lower electronic states, 2 runs (126 to 168 atoms): 91 to 108 s each on 16 vCPUs (AMD EPYC).", "RPBE single point on a slab in our DFT code, with a search for lower electronic states, 2 runs (126 to 168 atoms): 63 to 297 s each on 16 vCPUs (AMD EPYC, Intel Xeon).", "searches for saddles and their ends with a learned potential, and not DFT (168 atoms): 29 s on one shared H100.", "rev-vdW-DF2 force constants of an adsorbate by finite differences in our DFT code, 7 runs (168 atoms): 935 to 2,386 s each on 16 vCPUs (AMD EPYC, Intel Xeon)."]}